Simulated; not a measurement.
{"material": "amorphous Ni₇₆Mo₁₄N₁₀", "nominal_atomic_percent": {"Mo": 14.0, "N": 10.0, "Ni": 76.0}, "how_its_cells_were_made": "The learned potential PET-MAD-S 1.6 cooled 6 melts of about 100 atoms (starting temperature 2400 to 2800 K) at 54 to 61 K/ps, with its pressure corrected to DFT's, to 45% of their starting temperature, and then to 300 K in a few ps. VASP, in r²SCAN at one k-point, with collinear spin from a ferromagnetic start, then relaxed each glass's atoms and volume at 0 K. Springs keep nitrogen atoms from pairing while a cell is hot, so a real melt might lose that nitrogen as gas. So fast a quench leaves more disorder than a real glass has, and the composition may really crystallise or unmix.", "cell": "Number 1 of 6. One cell's values scatter about the glass's.", "atoms_in_the_cell": {"Mo": 14, "N": 10, "Ni": 76}, "structure": {"method": "A learned potential's quench, relaxed in r²SCAN by VASP.", "cubic_cell_side_angstrom": 10.336, "positions_angstrom": {"Mo": [[0.24, 10.03, 1.83], [1.62, 0.85, 6.53], [8.11, 9.22, 1.62], [1.34, 5.25, 5.36], [7.94, 2.98, 0.28], [4.14, 4.86, 1.53], [9.07, 7.95, 7.76], [6.27, 6.54, 5.64], [4.51, 6.9, 9.66], [6.5, 0.13, 3.33], [9.35, 3.09, 8.37], [2.52, 9.6, 10.32], [5.41, 3.19, 8.01], [2.82, 8.73, 3.22]], "N": [[6.27, 6.03, 3.77], [2.86, 1.04, 0.72], [0.49, 10.06, 10.08], [7.89, 6.7, 6.77], [7.33, 3.51, 8.59], [5.64, 5.86, 0.68], [0.05, 1.64, 7.49], [4.61, 9.72, 3.08], [6.08, 8.55, 5.97], [1.77, 8.64, 1.58]], "Ni": [[5.82, 4.29, 3.51], [4.59, 6.56, 3.2], [1.06, 3.3, 6.79], [3.87, 1.9, 6.2], [10.17, 9.22, 5.86], [5.36, 0.88, 7.79], [0.85, 9.37, 8.3], [9.98, 4.86, 0.5], [5.22, 9.24, 9.39], [9.07, 0.05, 3.96], [8.61, 6.24, 9.56], [2.61, 9.03, 5.87], [5.53, 4.13, 5.84], [6.77, 7.33, 0.45], [3.29, 4.12, 6.57], [1.21, 3.96, 9.16], [4.42, 0.71, 1.74], [9.06, 3.81, 2.44], [8.73, 6.6, 1.64], [9.13, 0.64, 10.16], [3.99, 2.78, 2.84], [1.98, 5.29, 0.58], [5.07, 8.46, 4.42], [0.69, 6.67, 9.33], [3.1, 7.3, 1.15], [2.64, 2.87, 0.52], [2.05, 2.58, 4.64], [6.97, 7.64, 3.08], [7.95, 2.49, 4.12], [3.74, 4.44, 9.36], [3.59, 0.64, 4.18], [5.29, 2.99, 0.32], [3.35, 6.68, 5.55], [3.53, 4.51, 4.28], [7.8, 8.72, 5.14], [7.6, 9.21, 9.51], [2.32, 5.69, 7.91], [4.68, 8.18, 7.15], [0.01, 2.08, 3.42], [9.66, 1.69, 5.69], [5.61, 2.1, 4.61], [6.65, 7.19, 8.35], [2.92, 2.42, 8.26], [3.31, 10.21, 7.88], [4.24, 1.13, 9.76], [2.28, 6.1, 3.09], [8.5, 1.38, 2.04], [6.36, 2.41, 2.29], [9.75, 8.44, 10.2], [7.67, 5.03, 7.46], [1.03, 7.35, 6.86], [6.93, 9.48, 7.34], [5.14, 10.27, 5.8], [6.59, 0.67, 0.57], [9.43, 8.06, 3.45], [0.65, 7.16, 1.54], [2.03, 1.4, 2.39], [9.49, 4.09, 5.21], [0.97, 1.39, 9.2], [5.19, 8.72, 1.56], [1.12, 7.64, 4.52], [0.12, 2.51, 0.9], [7.08, 4.88, 1.51], [2.73, 7.95, 8.38], [10.29, 5.66, 3.35], [7.35, 1.42, 8.69], [8.01, 5.43, 3.79], [9.34, 6.58, 5.51], [9.09, 0.2, 7.62], [7.43, 0.73, 5.67], [10.17, 5.3, 7.53], [7.54, 2.86, 6.42], [4.78, 5.72, 7.53], [1.5, 3.86, 2.57], [6.34, 4.94, 9.56], [1.22, 0.04, 4.24]]}}, "density": {"method": "The volume that VASP's r²SCAN gave after the learned potential's quench.", "known_error": "Against 31 measured amorphous metals it was 3% high on average, and its root-mean-square error in a change was 9%.", "g_per_cm3": 8.94}}